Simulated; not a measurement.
{"material": "amorphous Si₆₇Al₂₆P₇ oxide", "family": "silicate glasses and oxynitrides", "design": {"base": "Si", "second": "P", "second_percent": 7, "third": "Al", "third_percent": 26, "fourth": null, "fourth_percent": 0, "nitrogen": 0}, "nominal_atomic_percent": {"Al": 8.95, "O": 65.58, "P": 2.41, "Si": 23.06}, "method": "One cell of this glass, which learned potentials quenched from the melt and DFT then relaxed. One cell's values scatter about the glass's. Springs kept the hot anions from pairing. So fast a quench leaves more disorder than a real glass has, and the composition may really crystallise or unmix. VASP then calculated the cells in r²SCAN+rVV10 at one k-point, without spin. A cell counts as relaxed if no force is over 0.15 eV/Å. A learned potential proposes how the ions follow a strain or a field, and directions in which it slides are pinned. That can leave one cell's modulus a fifth too high. The moduli are Voigt's averages, an upper bound. Neighbours are counted within 1.32 times the cation's usual distance to its three nearest anions, and their means are over the cations. The mean bond length averages each kind of bond's median. The formation energy is from the elements' crystals and molecules, whose runs had their own cutoff and k-meshes, with no correction. The electrons' responses are plain r²SCAN's. The spectrum is of independent electrons on a finer mesh, with the empty bands raised by HSE06's shift. Tauc's line is fitted where α is 30,000 to 200,000 per cm, and no gap is given where it ends well below the cells' lowest transitions. The index is at 633 nm, from ε∞ in a finite field, with that spectrum's dispersion.", "check_against_measurements": {"summary": "Against measurements on dense films and bulk glasses of oxides and oxynitrides, this method's mean error, and its root-mean-square error in a change, were: density 1% low and 5% (45 cases); Young's modulus 18% low and 21% (29 cases); index 1% high and 3% (34 cases); dielectric constant κ 3% low and 37% (76 cases); Tauc gap 13% low and 23% (31 cases, and 1 with no value). Over amorphous materials of all sorts, they were 1% high and 2% for 50 bond lengths, and 1% high and 13% for 53 coordination numbers. No formation energy or thermal conductivity was compared.", "properties": {"density": {"bar": "met", "least_change_taken_as_resolved": "12%"}, "Young's modulus": {"bar": "missed, with an error in a change of 21% (23% among films), against a bar of 11% and 64% for predicting no change", "least_change_taken_as_resolved": "26%"}, "refractive index": {"bar": "missed, with an error in a change of 4.1% among films, against a bar of 3.5% and 19% for predicting no change", "least_change_taken_as_resolved": "7%"}, "dielectric constant κ": {"bar": "missed, with an error in a change of 37% (45% among films), against a bar of 15% and 90% for predicting no change", "least_change_taken_as_resolved": "57%"}, "Tauc gap": {"bar": "missed, with an error in a change of 23%, against a bar of 9% and 39% for predicting no change", "least_change_taken_as_resolved": "26%"}, "mean bond length": {"bar": "missed, with an error in a change of 2.7% among films, against a bar of 2% and 22% for predicting no change", "least_change_taken_as_resolved": "4%"}, "mean coordination number": {"bar": "missed, with an error in a change of 13% (15% among films), against a bar of 10% and 69% for predicting no change", "least_change_taken_as_resolved": "17%"}}}, "atoms_in_the_cell": {"Al": 8, "O": 63, "P": 2, "Si": 23}, "density_g_per_cm3": 2.149, "youngs_modulus_gpa": 67.335, "mean_coordination": 4.0, "mean_bond_length_angstrom": 1.646, "formation_energy_ev_per_atom": -2.967, "static_dielectric_constant": 3.849, "refractive_index": 1.453, "tauc_gap_ev": 6.956, "bulk_modulus_gpa": 39.4, "shear_modulus_gpa": 27.706, "electronic_dielectric_constant": 2.089, "hse06_gap_between_levels_at_gamma_ev": 6.062, "failures": [], "structure_from_the_learned_potential": {"cubic_cell_side_angstrom": 11.429, "positions_angstrom": {"Al": [[8.411, 7.477, 5.367], [10.554, 9.885, 6.024], [1.848, 8.384, 10.25], [3.844, 8.064, 0.617], [1.417, 1.823, 10.028], [10.497, 9.639, 0.331], [10.941, 6.88, 6.585], [5.821, 6.712, 7.12]], "O": [[1.918, 9.771, 9.264], [2.227, 10.832, 6.826], [3.325, 6.462, 4.658], [0.139, 2.238, 11.044], [8.294, 6.413, 3.981], [8.841, 4.484, 0.154], [7.013, 4.933, 1.993], [3.595, 5.183, 10.451], [4.766, 1.314, 4.98], [2.964, 2.162, 3.243], [9.903, 2.106, 4.398], [11.256, 11.139, 11.415], [6.91, 0.197, 10.868], [5.986, 10.789, 6.276], [3.819, 3.749, 1.278], [8.602, 2.948, 2.334], [2.012, 4.6, 2.984], [6.48, 9.017, 11.125], [11.251, 10.155, 7.613], [9.914, 5.474, 6.489], [11.138, 8.834, 1.711], [1.606, 7.884, 3.345], [3.59, 7.881, 10.256], [11.037, 3.818, 2.515], [9.144, 1.392, 11.223], [1.223, 0.806, 8.714], [7.656, 2.242, 9.226], [7.688, 3.947, 7.082], [6.718, 10.492, 1.846], [9.998, 8.174, 5.831], [4.446, 4.218, 3.869], [7.737, 6.723, 10.708], [5.37, 8.245, 6.472], [6.245, 1.801, 7.097], [8.79, 5.167, 8.935], [2.788, 8.933, 5.344], [5.234, 6.822, 0.148], [4.486, 0.164, 2.59], [0.597, 10.045, 5.023], [1.452, 4.449, 0.47], [10.59, 7.299, 8.298], [6.945, 2.751, 0.294], [5.25, 5.441, 6.1], [7.422, 1.135, 4.84], [4.456, 9.141, 1.703], [5.328, 9.628, 4.075], [10.63, 1.316, 1.961], [1.198, 6.831, 9.642], [2.814, 2.715, 10.407], [8.923, 1.71, 6.898], [11.219, 8.587, 10.421], [2.633, 11.28, 4.417], [8.807, 9.865, 0.307], [1.063, 6.965, 5.875], [5.691, 6.474, 3.641], [7.227, 7.483, 1.783], [9.543, 11.088, 5.401], [0.279, 6.274, 1.826], [2.036, 8.046, 0.714], [10.355, 6.28, 10.609], [5.369, 6.44, 8.801], [7.537, 8.915, 5.173], [7.656, 6.591, 6.878]], "P": [[2.034, 10.278, 5.408], [11.154, 7.214, 9.685]], "Si": [[8.562, 5.262, 7.328], [3.342, 3.684, 2.843], [2.925, 3.996, 11.362], [4.457, 6.472, 10.07], [6.048, 9.348, 5.522], [3.757, 0.892, 3.816], [5.303, 10.186, 2.574], [10.644, 1.148, 0.339], [2.139, 7.489, 4.821], [0.856, 7.78, 1.937], [8.864, 5.604, 10.454], [0.786, 4.746, 1.932], [7.644, 1.643, 10.727], [10.075, 2.546, 2.853], [6.108, 0.885, 5.776], [8.985, 1.134, 5.358], [7.282, 10.314, 0.331], [4.703, 5.635, 4.628], [7.117, 6.291, 2.912], [1.208, 10.723, 8.182], [6.768, 7.536, 0.255], [7.646, 2.414, 7.616], [7.815, 3.769, 1.218]]}}, "structure_relaxed_by_dft": {"cubic_cell_side_angstrom": 11.429, "positions_angstrom": {"Al": [[8.413, 7.482, 5.364], [10.553, 9.876, 6.025], [1.852, 8.38, 10.26], [3.842, 8.036, 0.623], [1.421, 1.838, 10.016], [10.496, 9.644, 0.333], [10.943, 6.884, 6.594], [5.835, 6.71, 7.118]], "O": [[1.923, 9.759, 9.263], [2.222, 10.831, 6.826], [3.337, 6.464, 4.685], [0.142, 2.252, 11.032], [8.3, 6.406, 3.99], [8.84, 4.479, 0.151], [7.016, 4.936, 1.996], [3.596, 5.191, 10.457], [4.764, 1.308, 4.96], [2.952, 2.167, 3.237], [9.897, 2.098, 4.391], [11.248, 11.142, 11.393], [6.914, 0.199, 10.869], [5.981, 10.786, 6.274], [3.821, 3.77, 1.283], [8.598, 2.938, 2.325], [2.01, 4.614, 2.986], [6.48, 9.017, 11.125], [11.254, 10.145, 7.609], [9.933, 5.466, 6.51], [11.146, 8.846, 1.712], [1.624, 7.874, 3.343], [3.593, 7.872, 10.26], [11.033, 3.814, 2.513], [9.143, 1.412, 11.219], [1.218, 0.803, 8.721], [7.653, 2.243, 9.219], [7.692, 3.947, 7.074], [6.707, 10.489, 1.849], [9.994, 8.17, 5.836], [4.447, 4.22, 3.87], [7.747, 6.731, 10.718], [5.366, 8.234, 6.466], [6.236, 1.806, 7.085], [8.776, 5.17, 8.937], [2.795, 8.945, 5.341], [5.24, 6.816, 0.151], [4.462, 0.152, 2.574], [0.599, 10.038, 5.03], [1.451, 4.463, 0.471], [10.599, 7.308, 8.305], [6.934, 2.756, 0.287], [5.279, 5.433, 6.097], [7.416, 1.125, 4.832], [4.452, 9.118, 1.703], [5.314, 9.633, 4.076], [10.632, 1.315, 1.948], [1.2, 6.83, 9.647], [2.816, 2.719, 10.412], [8.908, 1.698, 6.891], [11.22, 8.58, 10.435], [2.627, 11.282, 4.425], [8.806, 9.863, 0.318], [1.068, 6.99, 5.889], [5.69, 6.481, 3.64], [7.228, 7.49, 1.792], [9.542, 11.078, 5.398], [0.262, 6.277, 1.837], [2.038, 8.027, 0.717], [10.36, 6.279, 10.603], [5.385, 6.435, 8.799], [7.526, 8.908, 5.163], [7.667, 6.595, 6.871]], "P": [[2.031, 10.28, 5.412], [11.159, 7.216, 9.689]], "Si": [[8.566, 5.263, 7.328], [3.337, 3.692, 2.846], [2.926, 4.004, 11.364], [4.467, 6.469, 10.065], [6.039, 9.345, 5.518], [3.743, 0.89, 3.803], [5.288, 10.176, 2.569], [10.645, 1.156, 0.323], [2.149, 7.494, 4.826], [0.854, 7.779, 1.943], [8.868, 5.606, 10.457], [0.779, 4.751, 1.934], [7.639, 1.648, 10.723], [10.072, 2.54, 2.845], [6.098, 0.882, 5.768], [8.979, 1.124, 5.348], [7.281, 10.315, 0.335], [4.712, 5.634, 4.631], [7.121, 6.291, 2.916], [1.21, 10.717, 8.188], [6.771, 7.539, 0.263], [7.637, 2.415, 7.611], [7.809, 3.769, 1.216]]}}, "run_times": ["melt and quench on the learned potential PET-MAD-S 1.6 (with VASP's single points, to correct its pressure), 6 runs (96 to 104 atoms): 3,617 to 6,922 s each on 4 vCPUs (AMD EPYC, Intel Xeon).", "r²SCAN+rVV10 relaxation in VASP, 6 runs (96 to 104 atoms): 229 to 660 s each on 16 vCPUs (AMD EPYC, Intel Xeon).", "r²SCAN response to a field in VASP, 4 runs (96 to 104 atoms): 761 to 1,685 s each on 16 vCPUs (AMD EPYC, Intel Xeon).", "r²SCAN response to a field in VASP (again, by damped steps, as the Born charges had missed their sum rule), 3 runs (96 to 104 atoms): 2,138 to 2,896 s each on 16 vCPUs (AMD EPYC).", "r²SCAN+rVV10 force constants in VASP, 4 runs (96 to 104 atoms): 626 to 1,031 s each on 16 vCPUs (AMD EPYC).", "r²SCAN+rVV10 elastic constants in VASP, 6 runs (96 to 104 atoms): 769 to 1,516 s each on 16 vCPUs (AMD EPYC, Intel Xeon).", "HSE06 levels in VASP, 4 runs (96 to 104 atoms): 146 to 167 s each on 16 vCPUs (AMD EPYC).", "r²SCAN optical spectrum in VASP, 4 runs (96 to 104 atoms): 563 to 751 s each on 16 vCPUs (AMD EPYC)."]}